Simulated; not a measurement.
{"formula": "ScZr3F15", "space_group": "R-3c", "property": "dielectric response", "method": {"name": "r²SCAN perturbation theory, at 0 K", "program": "dft", "known_error": "In our tests against measurements, in r²SCAN, electronic permittivities under 5, in transition metals' compounds, were typically 10% off (4 crystals), and static ones under 20 were 4% off (85, mostly measured at room temperature)."}, "notes": ["The indices and the reflectance, at normal incidence, hold well below the gap and above the vibrations, and the polarisability is by Clausius and Mossotti's relation. A single permittivity is a mean over directions, and the single index and the reflectance follow from the mean electronic permittivity. The principal indices are listed lowest first, and the birefringence is their spread.", "Tensors have x along a and y in the plane of a and b, and a Born tensor is that of the atom at its site's listed position, with a row for each direction of the field. An element's sites are numbered in the structure's order.", "The listed frequencies are harmonic, at Γ and transverse, with each degenerate set given once. Stability away from Γ wasn't calculated.", "The remaining notes are on the crystal's structure and ground state.", "The gap of a halide in r²SCAN is typically 25 to 35% too narrow, by our tests."], "values": {"static_permittivity": 10.4, "electronic_permittivity": 2.66, "ionic_permittivity": 7.74, "refractive_index": 1.63, "principal_refractive_indices": [1.629, 1.629, 1.63], "birefringence": 0.001, "reflectance_below_the_gap": 0.057, "electronic_polarisability_Å3_per_formula_unit": 19.8, "static_permittivity_tensor": [[10.8, 0, 0], [0, 10.8, 0], [0, 0, 9.59]], "electronic_permittivity_tensor": [[2.65, 0, 0], [0, 2.65, 0], [0, 0, 2.66]], "born_charges_e": [{"site": "Sc", "mean": 3.97, "tensor": [[4.1, 0, 0], [0, 4.1, 0], [0, 0, 3.72]]}, {"site": "Zr", "mean": 5.34, "tensor": [[5.35, 0, 0], [0, 5.25, -0.24], [0, -0.12, 5.43]]}, {"site": "F1", "mean": -1.36, "tensor": [[-0.7, 0, 0], [0, -1.14, -0.87], [0, -0.86, -2.23]]}, {"site": "F2", "mean": -1.35, "tensor": [[-1.47, 0.83, 0.61], [0.8, -1.41, -0.54], [0.59, -0.55, -1.16]]}, {"site": "F3", "mean": -1.31, "tensor": [[-0.83, -0.32, 0.15], [-0.31, -2.04, 0.75], [0.14, 0.72, -1.06]]}], "infrared_active_frequencies_cm-1": [85, 87, 143, 148, 160, 205, 207, 211, 211, 231, 245, 254, 256, 261, 265, 315, 332, 355, 363, 379, 413, 428, 433, 444, 451, 459, 462, 604], "permittivity_that_each_adds": [0.0, 0.01, 0.05, 0.04, 0.07, 0.01, 0.12, 0.52, 0.21, 3.22, 0.24, 0.04, 0.2, 0.01, 1.11, 0.01, 0.0, 0.03, 0.09, 0.04, 0.02, 0.04, 0.0, 0.02, 0.1, 1.08, 0.44, 0.0], "other_optical_frequencies_cm-1": [69, 74, 84, 114, 122, 123, 125, 134, 148, 189, 206, 208, 212, 212, 215, 224, 228, 232, 249, 251, 256, 275, 282, 305, 310, 317, 321, 333, 356, 366, 381, 383, 391, 408, 410, 423, 427, 439, 440, 451, 456, 468, 522, 573, 624, 640], "highest_polar_longitudinal_frequency_cm-1": 651}, "structure": {"cell": {"a": 12.08, "c": 11.095}, "sites": [["Sc", "6a", 0, 0, 0.25], ["Zr", "18e", 0.4308, 0, 0.25], ["F", "18e", 0.7088, 0, 0.25], ["F", "36f", 0.0547, 0.4783, 0.6235], ["F", "36f", 0.077, 0.1584, 0.1448]], "relaxed_in": "r²SCAN", "starting_structure": "a guess, made by putting other elements into another crystal's structure, and relaxing or resizing it with learned potentials"}, "ground_state": {"method": "r²SCAN", "program": "dft", "energy_above_hull_meV_per_atom": 0, "magnetic_order": "none"}, "notes_on_the_results": {"notes": ["Of the 7.74 that the ions add to the mean permittivity, 3.22 comes from the vibration at 231 cm⁻¹ (kinetic energy 62% F and 38% Zr), 1.11 from that at 265 cm⁻¹ (66% F, 22% Sc and 12% Zr) and 1.08 from that at 459 cm⁻¹ (89% F). The lowest vibration that adds 0.1 or more is at 207 cm⁻¹ (83% F and 12% Zr), and adds 0.12. The polar vibrations' mean frequency, weighted by what each adds and taken over inverse squares, is 257 cm⁻¹.", "The lowest optical vibration's kinetic energy is 51% F, 32% Zr and 17% Sc, and the highest one's 97% F.", "The structure's symmetry forbids piezoelectricity."]}, "run_times": {"this_property": ["r²SCAN DFPT Γ-point phonons, permittivity and Born charges with their ground state (38 atoms, 3×3×3 k-mesh, further k-points of its own for the field's response): 76 s on 16 vCPUs (Intel Xeon)."]}}